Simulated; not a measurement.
{"formula": "GdAgGe", "space_group": "P-62m", "property": "plasma frequency and Fermi velocity", "method": {"name": "r²SCAN", "program": "The DFT code and BoltzTraP2 26.3.1", "known_error": "In our tests on 28 metals, its plasma frequencies missed the measured ones by 13% in the median and were mostly too high, most of all in the magnets Fe and FeSn, at 1.7 and 2.6 times the measured."}, "notes": ["BoltzTraP2 interpolated the bands from 3045 irreducible k-points. The sums over the Fermi surface are at 300 K, without spin–orbit coupling, averaged over magnetic domains. The plasma frequency is Drude's, unscreened. All electrons are taken to have one mean free path λ, which isn't calculated. Correlations that make electrons heavier are left out.", "These are the figures of the magnetic order that is given, and can change much with that order.", "The remaining notes are on the crystal's structure and ground state.", "r²SCAN can choose the wrong magnetic order in a metal."], "caution": "Some of these results are doubtful; see the notes after them.", "values": {"plasma_frequency_eV": 1.06, "rms_fermi_velocity_1e5_m_per_s": 3.48, "resistivity_times_mean_free_path_1e-16_ohm_m2": 167, "lowest_plasma_frequency_eV": 0.69, "highest_plasma_frequency_eV": 1.55, "resistivity_times_mean_free_path_along_best_axis_1e-16_ohm_m2": 86.1, "resistivity_times_mean_free_path_along_worst_axis_1e-16_ohm_m2": 314}, "structure": {"cell": {"a": 7.19, "c": 4.241}, "sites": [["Gd", "3f", 0.4153, 0, 0], ["Ag", "3g", 0.7502, 0, 0.5], ["Ge", "1a", 0, 0, 0], ["Ge", "2d", "1/3", "2/3", 0.5]], "relaxed_in": "r²SCAN", "starting_structure": "a measured one from the Crystallography Open Database"}, "ground_state": {"method": "r²SCAN", "program": "dft", "energy_above_hull_meV_per_atom": 0, "magnetic_order": "antiferromagnetic", "kind_of_order_is_decided_in_this_method": false}, "notes_on_the_results": {"notes": ["The plasma frequency is 0.69 eV in the ab plane and 1.55 along c, with a root mean square of 1.06. On their own k-mesh, these sums have 0.075 states per eV and atom at the Fermi level.", "The resistivity times λ is 314 × 10⁻¹⁶ Ω m² in the ab plane and 86.1 along c, with a harmonic mean of 167.", "In this method it has few carriers, whose number rests on a slight overlap of the bands, so these figures are only rough.", "The remaining notes are on the crystal's structure and ground state.", "Learned potentials relaxed some other structures of this formula and put them higher, and DFT didn't calculate them, so one may still be lower.", "The magnetic order is undecided, since the lowest states are too close to rank with confidence."]}, "run_times": {"this_property": ["r²SCAN single point with band energies, 26 runs (18 atoms, 288 k-points, spin-polarised): from 1.8 min (bands at 64 k-points) to 5.0 min (bands at 305 k-points) on 16 vCPUs (AMD EPYC), summing to 92 min.", "BoltzTraP2, band interpolation and Boltzmann transport, 5 runs (18 atoms, 16 bands): from 3 s (64 irreducible k-points) to 69 s (3,045 irreducible k-points) on 4 vCPUs (AMD EPYC), summing to 90 s.", "Together these used 25 vCPU-hours."]}}